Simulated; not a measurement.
{"formula": "CsClO4", "space_group": "Pnma", "property": "Seebeck coefficient against doping and temperature", "of": {"carriers": "electrons"}, "method": {"name": "Boltzmann equation at a constant relaxation time, on r²SCAN's bands with spin–orbit coupling", "program": "The DFT code and BoltzTraP2 26.3.1", "known_error": "In our only tests with gaps over 1 eV in r²SCAN, on three oxides and TiCoSb, whose gaps reach 2.2 eV, it fell short of all 14 measured coefficients, typically by a third. Our checks add no k-points between the lines that a note describes, so a value can occasionally be off by several times what they show, above all where many bands cross near an edge, as in a supercell."}, "notes": ["Each mass is that of one parabolic band with as many electrons and the same conductivity or Seebeck coefficient.", "The values without an axis are for grains of all orientations side by side.", "While one sign of carrier conducts, the coefficient depends on how the relaxation time changes with energy, and not on its length. The second set of values has scattering in proportion to the density of states, which in doped crystals missed measurements by more, nearly always falling short, and sometimes had the wrong sign.", "The highest power factor is sought among the dopings of 10¹⁷ to 10²¹ per cm³ that give the coefficient the carriers' own sign, and leave the Fermi level within 0.5 eV of the gap.", "Doping only moves the Fermi level in the static crystal's bands, which is crude at 10²¹ per cm³. Phonon drag and polarons are left out, and whether the crystal can be so doped or so heated isn't calculated.", "The remaining notes are on the crystal's structure and ground state.", "The gap in r²SCAN is typically 20 to 30% too narrow, by our tests."], "values": {"net_doping_per_cm3": [1e+18, 1e+19, 1e+20, 1e+21], "seebeck_coefficient_microvolt_per_K": {"300 K": [-416, -224, -75, null], "600 K": [-506, -310, -133, null], "900 K": [-560, -363, -177, null]}, "seebeck_coefficient_with_scattering_by_density_of_states_microvolt_per_K": {"300 K": [-372, -183, -49, null], "600 K": [-459, -264, -95, null], "900 K": [-510, -313, -131, null]}, "seebeck_coefficient_by_axis_microvolt_per_K": {"a": {"300 K": [null, null, -74, null], "600 K": [-506, -310, -132, null], "900 K": [-558, -361, -175, null]}, "b": {"300 K": [-417, -225, -75, null], "600 K": [-507, -311, -134, null], "900 K": [-561, -364, -178, null]}, "c": {"300 K": [-417, -225, -75, null], "600 K": [-507, -311, -133, null], "900 K": [-560, -363, -178, null]}}, "conductivity_over_relaxation_time_1e18_per_ohm_m_s": {"300 K": [0.05, 0.5, 4.8, null], "600 K": [0.049, 0.49, 4.7, null], "900 K": [0.047, 0.47, 4.6, null]}, "conductivity_over_relaxation_time_by_axis_1e18_per_ohm_m_s": {"a": {"300 K": [null, null, 4.7, null], "600 K": [0.048, 0.47, 4.6, null], "900 K": [0.046, 0.46, 4.4, null]}, "b": {"300 K": [0.05, 0.5, 4.8, null], "600 K": [0.048, 0.48, 4.7, null], "900 K": [0.047, 0.47, 4.6, null]}, "c": {"300 K": [0.052, 0.52, 5.0, null], "600 K": [0.051, 0.51, 4.9, null], "900 K": [0.049, 0.49, 4.8, null]}}, "fermi_level_above_the_conduction_band_bottom_eV": {"300 K": [-0.06, 0.01, 0.13, null], "600 K": [-0.17, -0.05, 0.12, null], "900 K": [-0.31, -0.13, 0.09, null]}, "conductivity_mass_in_electron_masses": {"300 K": [0.56, 0.56, 0.58, null], "600 K": [0.58, 0.58, 0.59, null], "900 K": [0.6, 0.6, 0.61, null]}, "seebeck_mass_in_electron_masses": {"300 K": [0.55, 0.55, 0.56, null], "600 K": [0.55, 0.55, 0.56, null], "900 K": [0.56, 0.56, 0.56, null]}, "highest_power_factor_over_relaxation_time_1e10_W_per_m_K2_s": {"300 K": 3.1, "600 K": 8.4, "900 K": 15}, "doping_at_that_power_factor_per_cm3": {"300 K": 3e+19, "600 K": 1e+20, "900 K": 2e+20}, "seebeck_coefficient_at_that_power_factor_microvolt_per_K": {"300 K": -135, "600 K": -136, "900 K": -137}, "gap_of_these_bands_eV": 6.58}, "structure": {"cell": {"a": 9.943, "b": 5.951, "c": 7.856}, "sites": [["Cs", "4c", 0.187, 0.25, 0.1621], ["Cl", "4c", 0.0603, 0.25, 0.6962], ["O", "4c", 0.1644, 0.25, 0.5674], ["O", "4c", 0.4288, 0.25, 0.8815], ["O", "8d", 0.0752, 0.0515, 0.8026]], "relaxed_in": "r²SCAN", "starting_structure": "a calculated one from the Materials Project"}, "ground_state": {"method": "r²SCAN", "program": "dft", "energy_above_hull_meV_per_atom": 16, "magnetic_order": "none"}, "notes_on_the_results": {"notes": ["The bands have a gap of 6.58 eV, against a gap of 6.58 eV without spin–orbit coupling.", "Within 0.3 eV of their bottom, the conduction bands have minima at Γ (one valley).", "The sums count the calculated bands' states within 1.2 eV of the band edges, with BoltzTraP2's limit on the Fermi function's argument (fd._FD_XMAX) set to 60. For the second set, our script finds the mean squared velocity at each energy in bins of 0.005 meV, on up to eight randomly shifted k-meshes.", "BoltzTraP2 interpolated the bands from 219 k-points that symmetry leaves distinct, and misses further points near the edges by about 1 meV. The crystal's lattice planes lie up to 9.9 Å apart, so each k-point near a band edge was put on a line of 12 across the zone, at right angles to those planes. As a check, the sums were repeated with lines of half as many, and with a Fourier series that is smoother from one line to the next, each time with other random shifts. That changes the given tables of Seebeck coefficients and conductivities by 5% or less, with a coefficient's size taken as at least 86 μV/K and at most 500. Any that it changes by over 5%, or doesn't give, is null, as is an axis's coefficient wherever its conductivity is. So is any mass or power factor that rests on one, or itself changes by over 10%, or whose best doping isn't settled.", "A Seebeck coefficient is also null where the Fermi level would lie over 0.5 eV beyond the gap, which wasn't calculated."]}, "run_times": {"this_property": ["r²SCAN+SOC single point with band energies, 3 runs (24 atoms, 24 k-points): from 20 s (bands at 25 k-points) to 61 s (bands at 57 k-points) on 16 vCPUs, summing to 2.4 min.", "r²SCAN+SOC single point with band energies (24 atoms, 24 k-points, bands at 151 k-points): 10 min on 16 vCPUs (Intel Xeon).", "BoltzTraP2, band interpolation and Boltzmann transport, 3 runs (24 atoms, 16 bands): from 37 s (219 irreducible k-points) to 38 s (151 irreducible k-points) on 4 vCPUs (Intel Xeon), summing to 1.9 min.", "BoltzTraP2, band interpolation and search for valleys (24 atoms, 16 bands, 74 irreducible k-points): 3 s on 4 vCPUs (AMD EPYC).", "Together these used 3.5 vCPU-hours."]}}